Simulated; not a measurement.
{"formula": "Li2SeO4·H2O", "space_group": "P2_1", "property": "Raman spectrum", "method": {"name": "harmonic modes at Γ, from force constants, Born charges and Raman tensors by perturbation theory in r²SCAN, with Placzek's formula for a powder's areas at 532 nm and 300 K, off resonance", "program": "The DFT code, with our own scripts for the modes, their symmetries and their areas", "known_error": "In our tests on 40 insulators, half of 110 measured Raman lines were met within 1.4%, and nine in ten within 7%; the line of largest area was the one that is measured strongest in 8 of 10 crystals (whose spectra we took from memory), and no efficiency was set against a measured one."}, "notes": ["Strongest means of largest area. Widths aren't calculated, and a narrow line may stand taller.", "Only a few kinds of bond are examined in naming a mode's motion, so it may also stretch others.", "Stability away from Γ wasn't calculated.", "The remaining notes are on the crystal's structure and ground state.", "The gap in r²SCAN is typically 20 to 30% too narrow, by our tests."], "values": {"lines_allowed_by_symmetry": 57, "strongest_line_cm-1": 850, "strongest_line_percent_of_area": 30, "strongest_line_efficiency_1e-9_per_cm_per_sr": 82, "total_efficiency_1e-9_per_cm_per_sr": 280, "lines": [{"frequency_cm-1": 75, "symmetry": "A", "area_percent_of_strongest": 2, "kinetic_energy_and_motion": "O 59%, Se 34%; shifts SeO₄ groups"}, {"frequency_cm-1": 82, "symmetry": "B", "area_percent_of_strongest": 1, "kinetic_energy_and_motion": "O 71%, Se 22%"}, {"frequency_cm-1": 84, "symmetry": "A", "area_percent_of_strongest": 5, "kinetic_energy_and_motion": "O 70%, Se 21%"}, {"frequency_cm-1": 105, "symmetry": "B", "area_percent_of_strongest": "<1", "kinetic_energy_and_motion": "O 64%, Se 27%"}, {"frequency_cm-1": 123, "symmetry": "A", "area_percent_of_strongest": "<1", "kinetic_energy_and_motion": "O 52%, Se 44%; shifts SeO₄ groups"}, {"frequency_cm-1": 128, "symmetry": "A", "area_percent_of_strongest": 1, "kinetic_energy_and_motion": "O 90%; turns SeO₄ groups"}, {"frequency_cm-1": 136, "symmetry": "B", "area_percent_of_strongest": "<1", "kinetic_energy_and_motion": "O 70%"}, {"frequency_cm-1": 146, "symmetry": "A", "area_percent_of_strongest": 3, "kinetic_energy_and_motion": "O 89%; turns SeO₄ groups"}, {"frequency_cm-1": 151, "symmetry": "B", "area_percent_of_strongest": "<1", "kinetic_energy_and_motion": "O 93%; turns SeO₄ groups"}, {"frequency_cm-1": 163, "symmetry": "A", "area_percent_of_strongest": 3, "kinetic_energy_and_motion": "O 82%; shifts H₂O groups"}, {"frequency_cm-1": 173, "symmetry": "B", "area_percent_of_strongest": "<1", "kinetic_energy_and_motion": "O 81%; shifts H₂O groups"}, {"frequency_cm-1": 183, "symmetry": "A", "area_percent_of_strongest": 2, "kinetic_energy_and_motion": "O 73%; turns SeO₄ groups"}, {"frequency_cm-1": 198, "symmetry": "B", "area_percent_of_strongest": "<1", "kinetic_energy_and_motion": "O 83%"}, {"frequency_cm-1": 209, "symmetry": "A", "area_percent_of_strongest": 4, "kinetic_energy_and_motion": "O 71%, Li 18%; shifts H₂O groups"}, {"frequency_cm-1": 253, "symmetry": "B", "area_percent_of_strongest": "<1", "kinetic_energy_and_motion": "O 94%; turns SeO₄ groups"}, {"frequency_cm-1": 303, "symmetry": "A", "area_percent_of_strongest": 3, "kinetic_energy_and_motion": "Li 56%, O 43%"}, {"frequency_cm-1": 313, "symmetry": "A", "area_percent_of_strongest": 5, "kinetic_energy_and_motion": "O 83%; bends SeO₄ groups"}, {"frequency_cm-1": 314, "symmetry": "B", "area_percent_of_strongest": 7, "kinetic_energy_and_motion": "O 72%, Li 27%; bends SeO₄ groups"}, {"frequency_cm-1": 336, "symmetry": "B", "area_percent_of_strongest": 11, "kinetic_energy_and_motion": "O 79%, Li 18%; bends SeO₄ groups"}, {"frequency_cm-1": 347, "symmetry": "A", "area_percent_of_strongest": 10, "kinetic_energy_and_motion": "O 52%, Li 36%; bends SeO₄ groups"}, {"frequency_cm-1": 359, "symmetry": "B", "area_percent_of_strongest": 4, "kinetic_energy_and_motion": "Li 63%, O 26%"}, {"frequency_cm-1": 380, "symmetry": "B", "area_percent_of_strongest": 3, "kinetic_energy_and_motion": "O 53%, Li 35%"}, {"frequency_cm-1": 382, "symmetry": "A", "area_percent_of_strongest": 5, "kinetic_energy_and_motion": "Li 40%, O 38%"}, {"frequency_cm-1": 385, "symmetry": "A", "area_percent_of_strongest": 6, "kinetic_energy_and_motion": "Li 51%, O 28%, Se 18%"}, {"frequency_cm-1": 408, "symmetry": "A", "area_percent_of_strongest": 2, "kinetic_energy_and_motion": "H 55%, O 22%, Li 21%; turns H₂O groups"}, {"frequency_cm-1": 419, "symmetry": "B", "area_percent_of_strongest": "<1", "kinetic_energy_and_motion": "O 48%, Li 32%, Se 18%; bends SeO₄ groups"}, {"frequency_cm-1": 421, "symmetry": "A", "area_percent_of_strongest": 2, "kinetic_energy_and_motion": "Li 48%, O 28%, H 18%"}, {"frequency_cm-1": 435, "symmetry": "B", "area_percent_of_strongest": "<1", "kinetic_energy_and_motion": "Li 76%, O 18%"}, {"frequency_cm-1": 446, "symmetry": "B", "area_percent_of_strongest": "<1", "kinetic_energy_and_motion": "Li 66%, O 21%"}, {"frequency_cm-1": 450, "symmetry": "A", "area_percent_of_strongest": 2, "kinetic_energy_and_motion": "Li 58%, O 40%"}, {"frequency_cm-1": 470, "symmetry": "B", "area_percent_of_strongest": 1, "kinetic_energy_and_motion": "O 50%, Li 45%"}, {"frequency_cm-1": 475, "symmetry": "A", "area_percent_of_strongest": 2, "kinetic_energy_and_motion": "Li 55%, O 31%"}, {"frequency_cm-1": 487, "symmetry": "B", "area_percent_of_strongest": "<1", "kinetic_energy_and_motion": "Li 54%, O 38%"}, {"frequency_cm-1": 494, "symmetry": "A", "area_percent_of_strongest": 2, "kinetic_energy_and_motion": "Li 53%, O 38%"}, {"frequency_cm-1": 496, "symmetry": "B", "area_percent_of_strongest": "<1", "kinetic_energy_and_motion": "Li 72%, O 25%"}, {"frequency_cm-1": 497, "symmetry": "A", "area_percent_of_strongest": 2, "kinetic_energy_and_motion": "O 50%, Li 43%"}, {"frequency_cm-1": 509, "symmetry": "B", "area_percent_of_strongest": "<1", "kinetic_energy_and_motion": "O 45%, Li 40%"}, {"frequency_cm-1": 521, "symmetry": "A", "area_percent_of_strongest": 1, "kinetic_energy_and_motion": "Li 47%, O 46%"}, {"frequency_cm-1": 564, "symmetry": "A", "area_percent_of_strongest": "<1", "kinetic_energy_and_motion": "H 72%, Li 18%; turns H₂O groups"}, {"frequency_cm-1": 621, "symmetry": "B", "area_percent_of_strongest": "<1", "kinetic_energy_and_motion": "H 72%; turns H₂O groups"}, {"frequency_cm-1": 666, "symmetry": "B", "area_percent_of_strongest": "<1", "kinetic_energy_and_motion": "H 83%; turns H₂O groups"}, {"frequency_cm-1": 749, "symmetry": "A", "area_percent_of_strongest": 2, "kinetic_energy_and_motion": "H 90%; turns H₂O groups"}, {"frequency_cm-1": 774, "symmetry": "B", "area_percent_of_strongest": "<1", "kinetic_energy_and_motion": "H 94%; turns H₂O groups"}, {"frequency_cm-1": 850, "symmetry": "A", "area_percent_of_strongest": 100, "kinetic_energy_and_motion": "O 91%; stretches Se–O"}, {"frequency_cm-1": 857, "symmetry": "B", "area_percent_of_strongest": 1, "kinetic_energy_and_motion": "O 88%; stretches Se–O"}, {"frequency_cm-1": 866, "symmetry": "B", "area_percent_of_strongest": 15, "kinetic_energy_and_motion": "O 79%, Se 20%; stretches Se–O antisymmetrically"}, {"frequency_cm-1": 868, "symmetry": "A", "area_percent_of_strongest": 33, "kinetic_energy_and_motion": "O 87%; stretches Se–O"}, {"frequency_cm-1": 875, "symmetry": "B", "area_percent_of_strongest": 6, "kinetic_energy_and_motion": "O 83%; stretches Se–O"}, {"frequency_cm-1": 890, "symmetry": "A", "area_percent_of_strongest": 12, "kinetic_energy_and_motion": "O 80%, Se 20%; stretches Se–O antisymmetrically"}, {"frequency_cm-1": 898, "symmetry": "B", "area_percent_of_strongest": 3, "kinetic_energy_and_motion": "O 80%, Se 18%; stretches Se–O antisymmetrically"}, {"frequency_cm-1": 917, "symmetry": "A", "area_percent_of_strongest": 10, "kinetic_energy_and_motion": "O 76%, Se 21%; stretches Se–O antisymmetrically"}, {"frequency_cm-1": 1594, "symmetry": "B", "area_percent_of_strongest": 1, "kinetic_energy_and_motion": "H 93%; bends H₂O groups"}, {"frequency_cm-1": 1608, "symmetry": "A", "area_percent_of_strongest": "<1", "kinetic_energy_and_motion": "H 94%; bends H₂O groups"}, {"frequency_cm-1": 3537, "symmetry": "A", "area_percent_of_strongest": 42, "kinetic_energy_and_motion": "H 96%; stretches O–H symmetrically"}, {"frequency_cm-1": 3557, "symmetry": "B", "area_percent_of_strongest": 8, "kinetic_energy_and_motion": "H 95%; stretches O–H"}, {"frequency_cm-1": 3643, "symmetry": "A", "area_percent_of_strongest": 5, "kinetic_energy_and_motion": "H 92%; stretches O–H antisymmetrically"}, {"frequency_cm-1": 3670, "symmetry": "B", "area_percent_of_strongest": 3, "kinetic_energy_and_motion": "H 93%; stretches O–H"}], "optical_modes_by_where_symmetry_allows_them": {"Raman and infrared": "29A + 28B"}, "mean_electronic_permittivity": 2.35}, "structure": {"cell": {"a": 5.588, "b": 4.98, "c": 8.411, "beta": 107.28}, "sites": [["Li", "2a", 0.0607, 0, 0.3975], ["Li", "2a", 0.1843, 0.5114, 0.003], ["H", "2a", 0.4574, 0.8762, 0.3215], ["H", "2a", 0.5086, 0.115, 0.4509], ["Se", "2a", 0.2175, 0.012, 0.7924], ["O", "2a", 0.0542, 0.1336, 0.6107], ["O", "2a", 0.109, 0.1399, 0.9379], ["O", "2a", 0.1795, 0.6835, 0.7894], ["O", "2a", 0.4085, 0.9549, 0.4133], ["O", "2a", 0.4884, 0.5957, 0.1738]], "relaxed_in": "r²SCAN", "starting_structure": "a measured one from the Crystallography Open Database"}, "ground_state": {"method": "r²SCAN", "program": "dft", "energy_above_hull_meV_per_atom": 2, "magnetic_order": "none"}, "notes_on_the_results": {"notes": ["In the vibration at 850 cm⁻¹, with the largest move of an atom taken as 0.1 Å, the first-order changes of length include +0.02 to +0.12 Å for Se–O (1.64 to 1.65 Å long) and −0.05 to +0.01 Å for Li–O (1.92 to 1.98 Å long, and changing most at 1.96).", "For the three strongest lines, the sites with at least 15% of the kinetic energy are: O3 (77%) in the A line at 850 cm⁻¹; H1 (63%) and H2 (33%) in the A line at 3537 cm⁻¹; O2 (48%) and O1 (29%) in the A line at 868 cm⁻¹. An element's sites are numbered in the structure's order.", "Polar modes are given at their transverse frequencies, with only the Raman area that is scattered within about 15 cm⁻¹ of those. Their longitudinal and oblique waves scatter at other frequencies, up to 3676 cm⁻¹, and are left out of the lines, the total and the shares."]}, "run_times": {"this_property": ["r²SCAN DFPT Γ-point phonons, permittivity and Born charges with their ground state (20 atoms, 48 k-points, further k-points of its own for the field's response): 46 s on 16 vCPUs (AMD EPYC).", "r²SCAN DFPT Raman tensors and χ⁽²⁾ with their ground state (20 atoms, 24 k-points, 48-point k-mesh for the density and further k-points of its own for the field's response): 42 s on 16 vCPUs (AMD EPYC).", "Together these used 23 vCPU-minutes."]}}